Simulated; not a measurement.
{"formula": "Y2S3", "space_group": "P2_1/m", "property": "relaxed structure and ground state", "method": {"name": "B3LYP", "program": "dft", "in_general": "The crystal is relaxed with density functional theory in a plane-wave PAW code, using B3LYP, a hybrid functional that was fitted to molecules, with a fifth of exact exchange, with spin. DFT starts from a learned potential's guess (PET-MAD or PET-OMat) where that lies near the starting structure, and from the starting structure too where the guess goes far. A few collinear magnetic orders are tried wherever a moment survives, and the relaxation keeps the starting symmetry unless such an order lowers it. All this is at 0 K, for perfectly ordered crystals, without zero-point energy, spin–orbit coupling, a Hubbard U or long-range dispersion forces. Here r²SCAN relaxes each crystal first and searches its magnetic orders. B3LYP then relaxes it again on a coarser k-mesh, and its energy is corrected to the usual mesh by the change that r²SCAN shows between the two. In HSE06, where we tested it, that leaves an error of about 2 meV per atom in an insulator, and up to 20 in a metal. Where both functionals give a crystal no moments and a gap of over 0.15 eV, and r²SCAN shows that the coarser mesh displaces its structure, that is corrected in the same way."}, "values": {"volume_Å3_per_atom": 24.74, "density_g_per_cm3": 3.68, "formation_energy_eV_per_atom": -2.429, "band_gap_eV": 2.94, "least_direct_gap_eV": 2.94, "magnetic_order": "none"}, "structure": {"cell": {"a": 10.278, "b": 4.084, "c": 17.885, "beta": 98.6}, "sites": [["Y", "2e", 0.0101, 0.25, 0.0997], ["Y", "2e", 0.312, 0.25, 0.4808], ["Y", "2e", 0.3134, 0.25, 0.7797], ["Y", "2e", 0.3758, 0.25, 0.0704], ["Y", "2e", 0.6719, 0.25, 0.7176], ["Y", "2e", 0.9518, 0.25, 0.3859], ["S", "2e", 0.1326, 0.25, 0.9703], ["S", "2e", 0.1831, 0.25, 0.3209], ["S", "2e", 0.2277, 0.25, 0.6285], ["S", "2e", 0.4506, 0.25, 0.9248], ["S", "2e", 0.4907, 0.25, 0.2314], ["S", "2e", 0.5503, 0.25, 0.5752], ["S", "2e", 0.7929, 0.25, 0.8668], ["S", "2e", 0.8594, 0.25, 0.2161], ["S", "2e", 0.883, 0.25, 0.5311]], "relaxed_in": "B3LYP", "starting_structure": "a measured one from the Crystallography Open Database", "before_relaxation": {"space_group": "P2_1/m", "cell": {"a": 10.174, "b": 4.011, "c": 17.523, "beta": 98.6}, "sites": [["Y", "2e", 0.0132, 0.25, 0.102], ["Y", "2e", 0.3111, 0.25, 0.4797], ["Y", "2e", 0.3131, 0.25, 0.7798], ["Y", "2e", 0.375, 0.25, 0.0699], ["Y", "2e", 0.6711, 0.25, 0.719], ["Y", "2e", 0.9507, 0.25, 0.3847], ["S", "2e", 0.1337, 0.25, 0.9683], ["S", "2e", 0.1794, 0.25, 0.3155], ["S", "2e", 0.2326, 0.25, 0.6269], ["S", "2e", 0.4486, 0.25, 0.9243], ["S", "2e", 0.4923, 0.25, 0.232], ["S", "2e", 0.5495, 0.25, 0.5758], ["S", "2e", 0.7891, 0.25, 0.8698], ["S", "2e", 0.8629, 0.25, 0.2183], ["S", "2e", 0.8847, 0.25, 0.5333]]}}, "measured": ["Measured at 293 K: a = 10.174 Å, b = 4.011 Å, c = 17.523 Å and β = 98.60° (European Journal of Solid State and Inorganic Chemistry 29, 1015, 1992; COD 4030479). The relaxed volume is 5.0% larger. In the measured cell, the relaxed fractional coordinates put every atom within 0.10 Å of its measured place."], "notes_on_the_results": {"notes": ["Relaxed Y₂S₃: space group P2_1/m, 30 atoms in the primitive cell, 24.74 Å³ per atom, 3.68 g/cm³", "Neighbours: Y1 and Y3 have 6 S at 2.71 to 2.89 Å [YS₆ octahedron, angles 77 to 107°]. Y2 and Y6 have 7 S at 2.74 to 3.04 Å. Y4 has 7 S at 2.70 to 3.00 Å. Y5 has 6 S at 2.66 to 2.87 Å [YS₆ octahedron, angles 84 to 99°]. S1, S2 and S3 have 4 Y at 2.68 to 2.97 Å. S4 and S6 have 4 Y at 2.66 to 2.82 Å. S5 and S7 have 5 Y at 2.77 to 3.00 Å. S8 has 4 Y (2 at 2.71, 1 at 2.78 and 1 at 3.04 Å). S9 has 5 Y (1 at 2.79, 2 at 2.85 and 2 at 2.92 Å). The shortest Y–Y distance is 3.83 Å.", "Formation energy: −2.429 eV per atom, from hcp Y (space group P6_3/mmc, antiferromagnetic in the lowest state that our search found in B3LYP, unlike the real metal) and orthorhombic S₈ (space group Fddd).", "Magnetism: no moments.", "r²SCAN had relaxed the crystal to 23.92 Å³ per atom.", "Band gap (B3LYP): 2.94 eV, direct, at Γ. On this structure r²SCAN's gap is 1.97 eV, and direct."]}, "run_times": {"this_calculation": ["r²SCAN single point, 3 runs (30 atoms): from 10 s to 15 s (both of those: 60 k-points) on 16 vCPUs (AMD EPYC), summing to 39 s.", "r²SCAN single point (30 atoms, 10 k-points): 32 s on 4 vCPUs (Intel Xeon).", "r²SCAN relaxation (30 atoms, 16 k-points, 6 steps): 13 s on 16 vCPUs (AMD EPYC).", "B3LYP relaxation (30 atoms, 10 k-points, 7 steps): 74 s on 32 vCPUs (AMD EPYC).", "r²SCAN single point with band energies, 2 runs (30 atoms, 16 k-points): 7 s (bands at 5 k-points) and 25 s (bands at 52 k-points) on 16 vCPUs (AMD EPYC).", "B3LYP single point (30 atoms, 18 k-points): 66 s on 32 vCPUs (Intel Xeon).", "Together these used 99 vCPU-minutes."]}}